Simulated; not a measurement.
{"reaction": "[In(C₆H₅N₃)(H₂O)₅]³⁺ + C₆H₅N₃ ⇌ [In(C₆H₅N₃)₂(H₂O)₄]³⁺ + H₂O", "what": "Binding of C₆H₅N₃, to give In(III) with 2 × benzotriazole, at a net charge of +3", "ligand": {"name": "benzotriazole", "as_a_neutral_molecule": "C₆H₅N₃", "SMILES_without_its_movable_protons,_and_with_its_donors_numbered": "c12ccccc1[n-:1][n:2][n:3]2"}, "about": "An equilibrium in water at 25 °C and infinite dilution, of the sort that decides what wet etches, cleans and polishes dissolve and keep in solution. A complex here has one central atom, and is given in its lowest form found, with whatever number of bound waters that has. Ions and ligands are crossed to fill series, so many of these species would really precipitate, polymerise or react further, or form too slowly to be seen, and none of that is considered.", "series": ["Binding of C₆H₅N₃, to give M(III) with 2 × benzotriazole, at a net charge of +3", "Binding of L, with a charge of 0, to give In(III) with 2 × L, at a net charge of +3", "Binding of C₆H₅N₃, to give In(III) with n × benzotriazole, at a net charge of +3"], "method": {"solvent": "There are two models of the water, both inside a continuum. The fuller one gives each solute 12 explicit outer waters, beyond any that are bound to its centre. The other has no outer waters. The continuum has no hydrogen bonds, and hydrates small or highly charged ions too weakly, so without outer waters a reaction that neutralises charge is often too favourable by many powers of ten.", "structures": "The learned potential OrbMol-v2, with a cheap continuum and corrections from DFT, searched the number of bound waters, the donors, the protons' places, the shape and the conformation. The lowest forms were then relaxed in B3LYP-D4 by PySCF, in C-PCM water with SMD's radii, with def2-SVP on H to F, def2-TZVP on heavier atoms (less the main groups' f functions), and diffuse functions on N, chalcogens and halogens. They were ranked by their free energy in ωB97M-V, the main method, less 8 kJ/mol for each bound water, which is our estimate of its gain from outer waters. The lowest was given outer waters, as were any close second and any likely form with one or two more bound waters, which may last only among outer ones. The lowest of those was then taken, by that method and the potential's vibrations, or by DFT's own where those were in doubt. It's used in every method. The model with no outer waters uses the form from which that cluster was begun, which needn't be its own lowest. Except under its clusters, a species is described below as it is with no outer waters.", "outer_waters": "The learned potential searched about 250 arrangements of the outer waters on that form, and B3LYP-D4 relaxed the whole of the likeliest cluster in which the solute keeps its protons and ligands. Its vibrations are from one-sided differences of DFT's forces, less the potential's estimate of their anharmonic error. A solute X has the chemical potential of X(H₂O)₁₂, less that of (H₂O)₁₂ at a twelfth of the liquid's concentration. One minimum so stands for the liquid's many arrangements. Bound waters may come off as it relaxes, which leaves more than 12 outer ones, and those further ones are subtracted at water's own chemical potential. The solute's conformation isn't searched again among the waters, so it may keep an inner hydrogen bond that they would really open. A free ligand, or an ion with only water's ligands, usually has the mean of two or three independent searches. Any CCSD(T) value with outer waters is ωB97M-V's, plus what CCSD(T) changes in the reaction without them, in which each proton is for this counted as H₃O⁺ less H₂O. There is none if a species has another form among the waters.", "free_energies": "All methods share the terms for nuclear motion: a rigid rotor with B3LYP-D4's unscaled harmonic vibrations, from differences of its forces, with Grimme's free-rotor entropy for modes under about 100 cm⁻¹. Small imaginary wavenumbers, which waters' nearly free turns often give, count as real. The terms include the spin's multiplicity and the symmetry number, which for a complex and its clusters is that of its donors on the nearest ideal polyhedron, halved if it's chiral and its ligand isn't. A linear complex has the whole molecule's, if that is larger. Other forms, conformers and orbital degeneracy aren't counted. Solutes are at 1 mol/L, and water is the pure liquid.", "energies": "Final energies are single points by PySCF, in the def2-TZVPD basis with density fitting, in SMD's continuum of water at 25 °C, with SMD18's radii for Br and I and at least 2 Å for each metal. Elements past Kr have def2's scalar-relativistic core potentials, and there is no other relativity, no spin–orbit coupling and no counterpoise correction. The second continuum is C-PCM, with 1.2 times the van der Waals radii (1.32 Å for H, and at least 2.4 Å for metals) and no surface tensions. The values in a vacuum are on the same structures. There most ions with two or more negative charges don't bind their last electrons, which only the basis holds in.", "water": "With outer waters, a water molecule's chemical potential is the step from (H₂O)₁₂ to (H₂O)₁₃, by the means of about 16 searches of each. Without them, it's that of one molecule in the continuum, at 55.34 mol/L.", "properties": "Charges, spins and Wiberg's bond orders are of ωB97M-V's orbitals in SMD, in intrinsic atomic orbitals that are built on the free atoms' Hartree–Fock orbitals. The frontier levels are that calculation's too, where the lowest empty one is often a diffuse state, and the dipole is about the centre of mass.", "tests": "Of 464 species that were searched again with twice the starts, 13 came out over 14 kJ/mol lower with outer waters, which is 2.5 powers of ten in a constant, and 13 as much higher. The largest fall was 25 kJ/mol. Of 925 searches of outer waters on ions that had several, 1 ended over 25 kJ/mol above their middle one, or the lower of two. Such a stray is left out, but wouldn't be noticed in a complex with a ligand, which nearly always has only one. In 189 reactions with no outer waters, ωB97M-V/def2-QZVPPD was 2.9 kJ/mol from the main method on average (4.2% of their free energies' mean size). In 189 reactions with no outer waters, ωB97M-V by Psi4 was 0.9 kJ/mol from the main method on average (1.3% of their free energies' mean size).", "runs": "The runs below include those on rival forms, whose warnings needn't apply to the forms that are used."}, "results": [{"model": "with 12 outer waters", "equation": "[In(C₆H₅N₃)(H₂O)₅]³⁺ + C₆H₅N₃ ⇌ [In(C₆H₅N₃)₂(H₂O)₄]³⁺ + H₂O", "known_error": "Against 553 binding constants that were measured, or follow from measured constants, ωB97M-V's values with 12 outer waters were 2.5 powers of ten off on average (50% of their mean size), with a mean error of +1.8. The other methods' average misses were: PBE0-D3(BJ) 3.3, r²SCAN-D4 2.9, CCSD(T) 2.5 (on 131). Between like-charged cases that differ only in the ion or the ligand, the 2741 changes were off by 67% of their measured mean size, and 92% of the 1754 of a power of ten or more had the right sign. Within one oxidation state, the 2708 changes were off by 67% of their measured mean size, and 92% of the 1736 of a power of ten or more had the right sign. The check of ωB97M-V, whose marks were 2 powers of ten, 50% and 85%, was missed. For the 270 with a ligand that we class, like this one, as binding by one donor, the mean error was +0.3, with a standard deviation of 1.9. For the 17 with this ion, the mean error was +0.4, with a standard deviation of 2.4. Too few have this case's charges or this ligand to give an error for those.", "scatter": "Independent searches of one solute's outer waters scatter by about 6 kJ/mol, which here is a standard deviation of about 1.5 in the value.", "log₁₀ K of binding": {"ωB97M-V": 2.3, "PBE0-D3(BJ)": 1.8, "r²SCAN-D4": 1.1}, "agreement": "The 3 methods agree in sign, and span 1.2, or 52% of ωB97M-V's value. They share the structures and the model of the water, whose errors aren't in that spread."}, {"model": "with no outer waters", "equation": "[In(C₆H₅N₃)(H₂O)₅]³⁺ + C₆H₅N₃ ⇌ [In(C₆H₅N₃)₂(H₂O)₄]³⁺ + H₂O", "known_error": "Against 553 binding constants that were measured, or follow from measured constants, ωB97M-V's values with no outer waters were 9.3 powers of ten off on average (185% of their mean size), with a mean error of +9.3. The other methods' average misses were: PBE0-D3(BJ) 10.0, r²SCAN-D4 10.1, LC-ωPBE-D3(BJ) 10.4, CCSD(T) 9.1 (on 188). Between like-charged cases that differ only in the ion or the ligand, the 2741 changes were off by 121% of their measured mean size, and 93% of the 1754 of a power of ten or more had the right sign. Within one oxidation state, the 2708 changes were off by 120% of their measured mean size, and 93% of the 1736 of a power of ten or more had the right sign. The check of ωB97M-V, whose marks were 2 powers of ten, 50% and 85%, was missed. For the 270 with a ligand that we class, like this one, as binding by one donor, the mean error was +6.9, with a standard deviation of 5.1. For the 17 with this ion, the mean error was +11.2, with a standard deviation of 5.1. Too few have this case's charges or this ligand to give an error for those.", "log₁₀ K of binding": {"ωB97M-V": 1.3, "PBE0-D3(BJ)": 1.7, "r²SCAN-D4": 0.9, "LC-ωPBE-D3(BJ)": 2.5}, "agreement": "The 4 methods agree in sign, and span 1.6, or 123% of ωB97M-V's value. They share the structures and the model of the water, whose errors aren't in that spread.", "in_another_continuum": {"ωB97M-V in C-PCM": 2.4}}], "free_energy's_parts_kJ_per_mol": {"ωB97M-V energy in a vacuum": -233.8, "ωB97M-V SMD solvation": 198.1, "B3LYP-D4 nuclear motion, with spin and symmetry": 28.3, "total with no outer waters": -7.4, "ωB97M-V change to the model with outer waters": -5.5, "total with 12 outer waters": -12.9}, "species": [{"species": "[In(C₆H₅N₃)(H₂O)₅]³⁺", "spin": "singlet", "coordination_number": 6, "shape": "octahedral", "opposite_each_other": ["H₂O and H₂O", "H₂O and H₂O", "H₂O and ring N (like atom 1) of C₆H₅N₃"], "bonds_to_the_centre": [{"donor": "ring N (like atom 1) of C₆H₅N₃", "B3LYP-D4_lengths_Å": [2.195], "ωB97M-V_bond_orders": [0.41]}, {"donor": "H₂O", "B3LYP-D4_lengths_Å": [2.207, 2.21, 2.211, 2.213, 2.214], "ωB97M-V_bond_orders": [0.31, 0.32, 0.32, 0.32, 0.32]}], "ωB97M-V_charges_e": {"In": 1.7, "C₆H₅N₃": 0.32, "H₂O, on average": 0.2}, "the_ligands'_movable_protons_are_on": {"ring N (like atom 1)": 1}, "most_positive_proton": {"on": "O", "ωB97M-V_charge_e": 0.449, "B3LYP-D4_bond_length_Å": 0.974}, "ωB97M-V_levels_eV": {"highest filled": -9.532, "lowest empty": -0.109}, "ωB97M-V_dipole_D": 16.51, "ωB97M-V_SMD_solvation_energy_kJ_per_mol": -1753.6, "B3LYP-D4_zero_point_energy_kJ_per_mol": 613.0, "symmetry_number": 4, "searched": {"relaxations by the learned potential": 660, "constitutions ranked by DFT": 39, "forms that DFT began to relax": 13}, "other_forms": [{"form": "[In(C₆H₅N₃)(H₂O)₆]³⁺", "spin": "singlet", "shape": "pentagonal bipyramidal", "donors": {"ring N (like atom 1) of C₆H₅N₃": 1, "H₂O": 6}, "the_ligands'_movable_protons_are_on": {"ring N (like atom 1)": 1}, "free_energy_above_it_with_no_outer_waters_kJ_per_mol": {"ωB97M-V": 17.1, "PBE0-D3(BJ)": 21.9, "r²SCAN-D4": 14.5, "LC-ωPBE-D3(BJ)": 25.5}}, {"form": "[In(C₆H₅N₃)(H₂O)₇]³⁺", "spin": "singlet", "shape": "square antiprismatic", "donors": {"ring N (like atom 1) of C₆H₅N₃": 1, "H₂O": 7}, "the_ligands'_movable_protons_are_on": {"ring N (like atom 1)": 1}, "free_energy_above_it_with_no_outer_waters_kJ_per_mol": {"ωB97M-V": 32.1, "PBE0-D3(BJ)": 44.6, "r²SCAN-D4": 27.7, "LC-ωPBE-D3(BJ)": 48.5}}], "forms_compared_with_outer_waters": {"about": "Each is from its own search, and as DFT left it. Their free energies are by ωB97M-V and the learned potential's vibrations, and are unsure by about 10 kJ/mol. ", "forms": [{"form": "[In(C₆H₅N₃)(H₂O)₅]³⁺", "spin": "singlet", "shape": "octahedral", "donors": {"ring N (like atom 1) of C₆H₅N₃": 1, "H₂O": 5}, "the_ligands'_movable_protons_are_on": {"ring N (like atom 1)": 1}, "free_energy_kJ_per_mol": 0}, {"form": "[In(C₆H₅N₃)(H₂O)₆]³⁺", "spin": "singlet", "shape": "capped trigonal prismatic", "donors": {"ring N (like atom 1) of C₆H₅N₃": 1, "H₂O": 6}, "the_ligands'_movable_protons_are_on": {"ring N (like atom 1)": 1}, "free_energy_kJ_per_mol": 29}]}, "its_clusters_with_outer_waters": [{"hydrogen_bonds_given_to_the_outer_waters": 11, "hydrogen_bonds_taken_from_them": 3, "ωB97M-V_charge_on_them_e": 0.83, "B3LYP-D4_bonds_to_the_centre_Å": {"ring N (like atom 1) of C₆H₅N₃": [2.231], "H₂O": [2.172, 2.208, 2.21, 2.226, 2.231]}, "ωB97M-V_chemical_potential_less_that_with_no_outer_waters_kJ_per_mol": -66.7}]}, {"species": "C₆H₅N₃", "spin": "singlet", "the_ligands'_movable_protons_are_on": {"ring N (like atom 1)": 1}, "most_positive_proton": {"on": "N", "ωB97M-V_charge_e": 0.377, "B3LYP-D4_bond_length_Å": 1.019}, "ωB97M-V_most_negative_donor's_charge_e": -0.27, "ωB97M-V_levels_eV": {"highest filled": -8.981, "lowest empty": 0.652}, "ωB97M-V_dipole_D": 5.94, "ωB97M-V_SMD_solvation_energy_kJ_per_mol": -43.2, "B3LYP-D4_zero_point_energy_kJ_per_mol": 279.1, "symmetry_number": 1, "searched": {"relaxations by the learned potential": 176, "constitutions ranked by DFT": 2, "forms that DFT began to relax": 2}, "its_clusters_with_outer_waters": [{"hydrogen_bonds_given_to_the_outer_waters": 1, "hydrogen_bonds_taken_from_them": 2, "ωB97M-V_charge_on_them_e": -0.08, "ωB97M-V_chemical_potential_less_that_with_no_outer_waters_kJ_per_mol": 19.0}, {"hydrogen_bonds_given_to_the_outer_waters": 1, "hydrogen_bonds_taken_from_them": 2, "ωB97M-V_charge_on_them_e": -0.08, "ωB97M-V_chemical_potential_less_that_with_no_outer_waters_kJ_per_mol": 19.6}, {"hydrogen_bonds_given_to_the_outer_waters": 1, "hydrogen_bonds_taken_from_them": 2, "ωB97M-V_charge_on_them_e": -0.07, "ωB97M-V_chemical_potential_less_that_with_no_outer_waters_kJ_per_mol": 11.4}]}, {"species": "[In(C₆H₅N₃)₂(H₂O)₄]³⁺", "spin": "singlet", "coordination_number": 6, "shape": "octahedral", "opposite_each_other": ["H₂O and H₂O", "H₂O and ring N (like atom 1) of C₆H₅N₃", "H₂O and ring N (like atom 1) of C₆H₅N₃"], "bonds_to_the_centre": [{"donor": "ring N (like atom 1) of C₆H₅N₃", "B3LYP-D4_lengths_Å": [2.211, 2.217], "ωB97M-V_bond_orders": [0.39, 0.39]}, {"donor": "H₂O", "B3LYP-D4_lengths_Å": [2.219, 2.225, 2.226, 2.226], "ωB97M-V_bond_orders": [0.31, 0.31, 0.31, 0.31]}], "ωB97M-V_charges_e": {"In": 1.61, "C₆H₅N₃, on average": 0.31, "H₂O, on average": 0.19}, "the_ligands'_movable_protons_are_on": {"ring N (like atom 1)": 2}, "most_positive_proton": {"on": "O", "ωB97M-V_charge_e": 0.447, "B3LYP-D4_bond_length_Å": 0.974}, "ωB97M-V_levels_eV": {"highest filled": -9.513, "lowest empty": -0.085}, "ωB97M-V_dipole_D": 11.82, "ωB97M-V_SMD_solvation_energy_kJ_per_mol": -1567.9, "B3LYP-D4_zero_point_energy_kJ_per_mol": 836.4, "symmetry_number": 2, "searched": {"relaxations by the learned potential": 308, "constitutions ranked by DFT": 29, "forms that DFT began to relax": 9}, "other_forms": [{"form": "[In(C₆H₅N₃)₂(H₂O)₅]³⁺", "spin": "singlet", "shape": "pentagonal bipyramidal", "donors": {"ring N (like atom 1) of C₆H₅N₃": 2, "H₂O": 5}, "the_ligands'_movable_protons_are_on": {"ring N (like atom 1)": 2}, "free_energy_above_it_with_no_outer_waters_kJ_per_mol": {"ωB97M-V": 19.1, "PBE0-D3(BJ)": 25.7, "r²SCAN-D4": 16.7, "LC-ωPBE-D3(BJ)": 28.9}}], "B3LYP-D4_harmonic_wavenumbers_cm⁻¹": "15 36 39 52 56 71 84 102 109 116 118 130 133 137 147 160 168 180 190 206 225 228 233 294 297 320 333 363 376 444 445 452 454 498 503 513 532 552 552 579 579 650 651 674 678 683 707 712 714 718 743 779 780 796 797 801 801 890 892 916 916 996 998 1023 1024 1037 1038 1060 1061 1138 1138 1156 1157 1197 1198 1271 1273 1313 1314 1326 1326 1354 1360 1427 1427 1432 1432 1486 1487 1543 1544 1586 1595 1603 1607 1648 1648 1678 1679 3198 3199 3209 3209 3225 3226 3234 3239 3558 3560 3720 3721 3724 3727 3793 3794 3796 3799", "B3LYP-D4_atoms_Å": "In 0.000 0.000 0.000; C 4.094 -0.868 -1.362; C 5.477 -0.628 -1.368; C 5.932 0.294 -0.438; C 5.052 0.951 0.466; C 3.689 0.709 0.473; C 3.216 -0.222 -0.469; N 1.955 -0.689 -0.770; N 2.012 -1.546 -1.752; N 3.272 -1.664 -2.110; H 6.144 -1.136 -2.065; H 6.998 0.526 -0.395; H 5.470 1.667 1.177; H 3.018 1.214 1.168; C 1.676 4.010 -0.756; C 2.434 4.921 -1.508; C 2.897 4.456 -2.729; C 2.617 3.140 -3.190; C 1.866 2.244 -2.448; C 1.395 2.704 -1.205; N 0.654 2.109 -0.207; N 0.472 2.942 0.780; N 1.070 4.072 0.468; H 2.642 5.929 -1.147; H 3.495 5.117 -3.359; H 3.008 2.831 -4.162; H 1.654 1.238 -2.810; O -1.985 0.562 0.836; O -1.047 0.072 -1.963; O 0.704 -0.236 2.098; O -0.774 -2.065 0.241; H 3.520 -2.301 -2.871; H 1.033 4.856 1.122; H -1.987 0.747 1.792; H -2.403 1.333 0.413; H -1.460 -0.768 -2.228; H -0.503 0.355 -2.720; H 0.006 -0.445 2.744; H 1.193 0.521 2.466; H -1.742 -2.146 0.168; H -0.400 -2.736 -0.357", "forms_compared_with_outer_waters": {"about": "Each is from its own search, and as DFT left it. Their free energies are by ωB97M-V and the learned potential's vibrations, and are unsure by about 10 kJ/mol. ", "forms": [{"form": "[In(C₆H₅N₃)₂(H₂O)₄]³⁺", "spin": "singlet", "shape": "octahedral", "donors": {"ring N (like atom 1) of C₆H₅N₃": 2, "H₂O": 4}, "the_ligands'_movable_protons_are_on": {"ring N (like atom 1)": 2}, "free_energy_kJ_per_mol": 0}, {"form": "[In(C₆H₅N₃)₂(H₂O)₅]³⁺", "spin": "singlet", "shape": "pentagonal bipyramidal", "donors": {"ring N (like atom 1) of C₆H₅N₃": 2, "H₂O": 5}, "the_ligands'_movable_protons_are_on": {"ring N (like atom 1)": 2}, "free_energy_kJ_per_mol": 31}]}, "its_clusters_with_outer_waters": [{"hydrogen_bonds_given_to_the_outer_waters": 10, "hydrogen_bonds_taken_from_them": 1, "ωB97M-V_charge_on_them_e": 0.79, "B3LYP-D4_bonds_to_the_centre_Å": {"ring N (like atom 1) of C₆H₅N₃": [2.238, 2.262], "H₂O": [2.179, 2.189, 2.202, 2.23]}, "ωB97M-V_chemical_potential_less_that_with_no_outer_waters_kJ_per_mol": -64.6}], "the_first_cluster's_B3LYP-D4_atoms_Å": "In 0.000 0.000 0.000; C 4.098 -1.160 -1.276; C 5.491 -0.980 -1.267; C 5.982 -0.107 -0.310; C 5.127 0.558 0.613; C 3.755 0.373 0.610; C 3.242 -0.504 -0.365; N 1.963 -0.884 -0.695; N 2.005 -1.706 -1.710; N 3.257 -1.887 -2.067; H 6.139 -1.493 -1.978; H 7.057 0.080 -0.257; H 5.571 1.233 1.347; H 3.105 0.875 1.324; C 2.515 3.562 -0.656; C 3.569 4.251 -1.277; C 3.997 3.738 -2.491; C 3.399 2.589 -3.080; C 2.354 1.913 -2.471; C 1.921 2.419 -1.233; N 0.966 1.989 -0.341; N 0.945 2.779 0.697; N 1.849 3.718 0.528; H 4.023 5.133 -0.823; H 4.817 4.229 -3.018; H 3.777 2.235 -4.041; H 1.891 1.035 -2.921; O -1.781 1.107 0.672; O -1.064 0.042 -1.959; O 0.772 0.015 2.048; O -0.756 -2.037 0.163; H 3.464 -2.503 -2.906; H 1.975 4.372 1.323; H -1.931 1.215 1.652; H -2.607 0.765 0.252; H -0.811 -0.721 -2.547; H -2.030 -0.066 -1.779; H 0.471 -0.740 2.645; H 0.725 0.842 2.593; H -1.693 -2.133 0.495; H -0.184 -2.672 0.668; O -3.264 -2.145 1.025; H -3.696 -3.011 1.077; H -3.168 -1.822 1.958; O -3.578 -0.189 -0.856; H -4.476 0.051 -1.128; H -3.658 -0.965 -0.251; O -0.001 -1.964 3.589; H 0.194 -2.719 2.997; H -0.980 -1.852 3.586; O 0.560 2.135 3.751; H 0.897 1.929 4.636; H 0.930 3.024 3.522; O -2.043 1.447 3.300; H -1.145 1.773 3.560; H -2.674 2.126 3.585; O 4.097 4.731 4.385; H 4.450 5.626 4.512; H 4.082 4.347 5.276; O -2.672 -1.216 3.499; H -2.504 -0.242 3.512; H -3.249 -1.398 4.256; O -0.200 -2.078 -3.389; H 0.569 -2.147 -2.773; H -0.758 -2.847 -3.194; O 3.623 -3.355 -4.305; H 2.813 -3.136 -4.838; H 3.591 -4.314 -4.168; O 1.677 4.611 3.123; H 1.135 5.370 3.389; H 2.532 4.708 3.614; O 1.388 -2.543 -5.640; H 0.970 -3.187 -6.232; H 0.734 -2.392 -4.919; O 0.822 -3.716 1.550; H 1.765 -3.594 1.353; H 0.660 -4.668 1.449"}], "run_times": ["a search by a learned potential (OrbMol-v2, with a cheap continuum), with single points by B3LYP-D4 in C-PCM water in PySCF (33 atoms): 767 s on 16 vCPUs (AMD EPYC).", "relaxation of the likeliest forms by B3LYP-D4 in C-PCM water, in PySCF, 4 runs (33 to 44 atoms): 751 to 4,025 s each on 16 vCPUs (AMD EPYC, Intel Xeon).", "a search by a learned potential (OrbMol-v2, with a cheap continuum), with single points and forces by B3LYP-D4 in C-PCM water in PySCF, 3 runs (33 to 44 atoms): 958 to 2,903 s each on 16 vCPUs (AMD EPYC, Intel Xeon).", "a search by a learned potential (OrbMol-v2, with a cheap continuum), with single points by B3LYP-D4 in C-PCM water in PySCF, 2 runs (3 to 14 atoms): 18 to 173 s each on 8 vCPUs (AMD EPYC).", "relaxation of the likeliest forms by B3LYP-D4 in C-PCM water, in PySCF, 2 runs (3 to 14 atoms): 17 to 103 s each on 4 vCPUs (AMD EPYC).", "vibrations by B3LYP-D4 in C-PCM water, in PySCF, 2 runs (3 to 14 atoms): 5 to 401 s each on 4 vCPUs (AMD EPYC).", "def2-TZVPD single points in PySCF, in four functionals in SMD water, and in ωB97M-V also in C-PCM and a vacuum, 2 runs (3 to 14 atoms): 11 to 307 s each on 4 vCPUs (AMD EPYC).", "def2-TZVPD single points in PySCF, in four functionals in SMD water, and in ωB97M-V also in C-PCM and a vacuum, 5 runs (30 to 36 atoms): 833 to 1,821 s each on 8 vCPUs (AMD EPYC, Intel Xeon).", "vibrations by B3LYP-D4 in C-PCM water, in PySCF (30 atoms): 1,381 s on 16 vCPUs (Intel Xeon).", "vibrations by B3LYP-D4 in C-PCM water, in PySCF, 8 runs (33 to 44 atoms): 1,388 to 2,525 s each on 32 vCPUs (AMD EPYC, Intel Xeon).", "a search of outer waters by a learned potential (OrbMol-v2, with a cheap continuum), 7 runs (50 to 80 atoms): 1,027 to 3,095 s each on 32 vCPUs (AMD EPYC, Intel Xeon).", "relaxation with outer waters by B3LYP-D4 in C-PCM water, in PySCF, 4 runs (66 to 80 atoms): 935 to 1,749 s each on 32 vCPUs (AMD EPYC).", "def2-TZVPD single points in PySCF, in three functionals in SMD water (66 atoms): 1,583 s on 32 vCPUs (AMD EPYC).", "def2-TZVPD single points in PySCF, in three functionals in SMD water, 3 runs (72 to 80 atoms): 1,317 to 2,472 s each on 60 vCPUs (AMD EPYC, Intel Xeon).", "vibrations with outer waters by B3LYP-D4 in C-PCM water, in PySCF, 17 runs (50 to 77 atoms): 1,050 to 5,660 s each on 32 vCPUs (AMD EPYC, Intel Xeon).", "relaxation with outer waters by B3LYP-D4 in C-PCM water, in PySCF, 3 runs (50 atoms): 621 to 928 s each on 16 vCPUs (AMD EPYC).", "def2-TZVPD single points in PySCF, in three functionals in SMD water, 3 runs (50 atoms): 852 to 1,136 s each on 16 vCPUs (AMD EPYC, Intel Xeon).", "def2-TZVPD single points in PySCF, in four functionals in SMD water, and in ωB97M-V also in C-PCM and a vacuum, 4 runs (41 to 44 atoms): 1,214 to 2,517 s each on 16 vCPUs (AMD EPYC)."]}